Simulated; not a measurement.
{"formula": "Sc5TiAu6", "space_group": "Immm", "property": "Mössbauer parameters", "of": {"nucleus": "197Au"}, "method": {"name": "r²SCAN", "program": "dft", "known_error": "Those of linear gold(I) were 11 to 38% too small, and those of square-planar gold(III) up to 1.9 mm/s off, most of all where the measured one is near zero. These runs use the DFT code's usual PAW data, as the ground state did."}, "notes": ["The hyperfine field rests on the calculated magnetic order, leaves out its orbital and dipolar parts, which can be as large, and isn't given as a value. It has hardly been tested at this nucleus, and may be several times off.", "Spin–orbit coupling is left out, which can move the gradients at and beside Au. In our tests it moved some heavy elements' by next to nothing, and Bi's in Bi₂Se₃ by over half.", "The gradients are those of the magnetic state, whose order, uneven filling of the orbitals or slight distortion can give a site a gradient or an asymmetry that the structure's symmetry forbids.", "The line was fitted to shifts from −1.47 to +2.45 mm/s, so one outside that range may be further off.", "The remaining notes are on the crystal's structure and ground state.", "r²SCAN can give a metal moments that are too large, or that the real one lacks, and can choose the wrong order."], "caution": "The crystal's structure or ground state is in some doubt; see the notes after the results.", "structure": {"cell": {"a": 4.737, "b": 6.864, "c": 14.072}, "sites": [["Sc", "2a", 0, 0, 0], ["Sc", "4i", 0, 0, 0.3477], ["Sc", "4j", 0.5, 0, 0.1728], ["Ti", "2d", 0.5, 0, 0.5], ["Au", "4h", 0, 0.2761, 0.5], ["Au", "8l", 0, 0.2387, 0.1704]], "relaxed_in": "r²SCAN", "starting_structure": "a calculated one from the Alexandria database"}, "values": {"sites": {"Au1": {"isomer_shift_mm_per_s": null, "quadrupole_splitting_mm_per_s": -1.35, "Vzz_1e21_V_per_m2": -12.2, "asymmetry": 0.54, "Vzz_axis": "along b (towards a neighbouring Au)", "contact_hyperfine_field_T": null}, "Au2": {"isomer_shift_mm_per_s": null, "quadrupole_splitting_mm_per_s": -0.61, "Vzz_1e21_V_per_m2": -5.38, "asymmetry": 0.68, "Vzz_axis": "along its bonds to Sc and Ti", "contact_hyperfine_field_T": null}}}, "ground_state": {"method": "r²SCAN", "program": "dft", "energy_above_hull_meV_per_atom": 37, "magnetic_order": "ferromagnetic", "kind_of_order_is_decided_in_this_method": false}, "notes_on_the_results": {"notes": ["The parameters are for atoms at rest. Velocities are for the γ ray of 77.3 keV. The splitting has the sign of eQVzz, for the ground level's tabulated quadrupole moment Q of +547 mb (Stone, IAEA, INDC(NDS)-0833, 2021). A site's number counts its element's sites in the structure's order.", "At Au1 the isomer shift comes out as +5.95 mm/s.", "At Au1 the calculation gives a contact hyperfine field of −31.5 T, counted as positive along the crystal's net spin moment.", "At Au2 the isomer shift comes out as +5.58 mm/s.", "At Au2 the calculation gives a contact hyperfine field of −17.0 T, counted as positive along the crystal's net spin moment.", "By Löwdin's projections in the DFT code, Au1's d orbitals hold 9.60 electrons, and dxy + dx²−y² − (dxz + dyz)/2 − dz² is +0.01, with z along the axis of Vzz; Au2's d orbitals hold 9.61 electrons, and dxy + dx²−y² − (dxz + dyz)/2 − dz² is −0.01, with z along the axis of Vzz. These counts move charge from anions to cations, so they compare only between sites with like neighbours, and to about 0.03 electron. A positive imbalance makes Vzz more positive, but uneven p orbitals, which aren't counted, often outweigh it.", "The isomer shift is against a source in Pt, from the density at the nucleus by a straight line that is fitted to the measured shifts of 12 sites. It misses those by nearly a fifth of their range, so the shift isn't given as a value.", "The remaining notes are on the crystal's structure and ground state.", "The magnetic order is undecided, since the lowest states are too close to rank with confidence."]}, "run_times": {"this_property": ["r²SCAN single point with electric field gradients (12 atoms, 960 k-points, spin-polarised): 78 s on 16 vCPUs (Intel Xeon).", "r²SCAN single point with electric field gradients on a coarser k-mesh as a check (12 atoms, 432 k-points, spin-polarised): 3.3 min on 4 vCPUs (Intel Xeon).", "r²SCAN single point (12 atoms, 432 k-points, spin-polarised): 71 s on 16 vCPUs (Intel Xeon).", "Together these used 53 vCPU-minutes."]}}